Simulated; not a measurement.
{"formula": "MgMnSb2S4Br2", "space_group": "C2/m", "property": "magnetocrystalline anisotropy and orbital moments", "method": {"name": "r²SCAN with spin–orbit coupling, in the projected form, by second variation", "program": "dft", "known_error": "On insulators with first-row d³ or high-spin d⁵ ions in our tests, it missed the measured anisotropy by up to 0.35 meV per magnetic atom. On eight of those in the DFT code, second variation missed by up to 0.13 meV, which was half of that crystal's measured value, and gave the wrong sign for one with a tiny anisotropy. r²SCAN has no unique form for spins that can tilt. On 60 random magnets with small cells, in the DFT code but with older PAW data and coarser k-meshes, the spin–orbit part in its multicollinear form, which we trust less, differed from the projected form's by a median of 21%, and had the other sign for 6. In the projected form, second variation came within 10% of self-consistent runs for 56 of the 58 of those that had both."}, "notes": ["The anisotropy is for 0 K, and includes the dipolar energy. We haven't tested the orbital moments against measurements.", "The remaining notes are on the crystal's structure and ground state.", "A non-collinear magnetic order, of which none was calculated, may be lower.", "Without a U, the gap in r²SCAN+rVV10 of a compound with moments on an open d shell can be several times too narrow.", "r²SCAN+rVV10 can choose the wrong magnetic order, or give one to a crystal that really has none."], "caution": "Some of these results are doubtful; see the notes after them.", "structure": {"cell": {"a": 12.587, "b": 3.834, "c": 9.543, "beta": 91.45}, "sites": [["Mg", "2a", 0, 0, 0], ["Mn", "2c", 0, 0, 0.5], ["Sb", "4i", 0.2906, 0, 0.6907], ["S", "4i", 0.0738, 0, 0.2592], ["S", "4i", 0.3609, 0, 0.4495], ["Br", "4i", 0.3668, 0, 0.0669]], "relaxed_in": "r²SCAN+rVV10", "starting_structure": "a calculated one from the Open Quantum Materials Database"}, "values": {"anisotropy_constant_MJ_per_m3": 0.064, "anisotropy_energy_meV_per_magnetic_atom": 0.092, "easy_axis": "[−0.15 0 1]", "hard_axis": "[1 0 0.30]", "direction_is_clear_of_the_known_error": false, "orbital_moments_μB": {"spins along [−0.15 0 1]": {"Mn": 0.005}, "spins along b": {"Mn": 0.005}}}, "ground_state": {"method": "r²SCAN+rVV10", "program": "dft", "energy_above_hull_meV_per_atom": 0, "magnetic_order": "antiferromagnetic"}, "notes_on_the_results": {"notes": ["In the calculated order, spins are parallel out to 3.83 Å, and opposed in all of the Mn–Mn pairs at 6.58 Å and in none at 7.67 Å. The real crystal's pattern can be another.", "Spin–orbit coupling is added to the collinear state by second variation. In r²SCAN the spin moments within atomic spheres are Mn ±4.30 μB. Without spin–orbit coupling, and on a rough k-mesh, the gap is about 1.8 eV.", "The easiest direction comes out as [−0.15 0 1]. Spins along b cost 0.092 meV per magnetic atom more, and along [1 0 0.30], the hardest, 0.208. The barrier between the first two is K = 0.064 MJ/m³, to within about 0.001 from the k-points and their smearing. In our tests on insulators semilocal functionals have missed by as much as this K, so which direction is easiest is in some doubt.", "In meV per magnetic atom, the energy along b less that along [−0.15 0 1] is made of +0.152 from spin–orbit coupling in second variation and −0.061 from the dipolar fields between the atoms (without a sample's shape). Half the change in each element's spin–orbit energy is Mg +0.000, Mn +0.110, Sb +0.050, S −0.003, Br −0.002. That splits what two elements cause together equally between them, and would add up to the first part if second order were exact.", "Orbital moments are means over a site's atoms, projected on orthogonalised (Löwdin) atomic orbitals, in second variation, and positive where parallel to the atom's spin.", "The dipolar part is summed over the spin density of the run without spin–orbit coupling. It leaves out each atom's field on itself, taking an atom to be all the points that lie nearest to it. With touching spheres as the atoms, it would be −0.062 meV per magnetic atom, in place of −0.061.", "In its projected form, r²SCAN sees the spin density only along the direction that is being tested, so a tilt of the spins away from that direction has no exchange field.", "The finest k-mesh has 192 points, with a smearing of 0.05 eV. The directions are compared by their free energies at that smearing. The PAW data and the cutoff, of 528 eV, are the defaults of the DFT code."]}, "run_times": {"this_property": ["r²SCAN single point (20 atoms, 24 k-points, spin-polarised): 25 s on 4 vCPUs (Intel Xeon).", "NumPy and SciPy, dipolar sum over the spin density: 14 s on 4 vCPUs (Intel Xeon).", "r²SCAN single point with force-theorem magnetic anisotropy, continued from the converged state, 2 runs (20 atoms, 24 k-points, spin-polarised): 90 s and 4.3 min (192-point k-mesh for the non-self-consistent bands) on 4 vCPUs (Intel Xeon).", "Together these used 26 vCPU-minutes."]}}